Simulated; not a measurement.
{"formula": "Rb2AgSb", "space_group": "Cmcm", "property": "effective masses", "method": {"name": "r²SCAN+rVV10 without spin–orbit coupling or phonons, as the bare bands' conductivity masses, averaged over each edge's carriers at 300 K", "program": "The DFT code and BoltzTraP2 26.3.1", "known_error": "We have no test on bands as narrow as its holes', whose masses depend strongly on the functional, and whose real carriers often hop as small polarons, while in our tests the electrons' masses of 12 semiconductors were 8% off HSE06's."}, "notes": ["A carrier's mass is the harmonic mean over directions.", "The distance to the next band is the least at one k-point, among the states within 0.1 eV of the edge.", "Spin–orbit coupling on its heavy atoms can change the masses markedly.", "Coordinates of k are in the reciprocal axes of the conventional cell.", "The remaining notes are on the crystal's structure and ground state.", "The gap in r²SCAN+rVV10 is typically 20 to 30% too narrow, by our tests."], "values": {"electron_mass_mₑ": 0.44, "electron_masses_by_direction_mₑ": {"along c": 0.25, "along a": 0.62, "along b": 0.87}, "electron_density_of_states_mass_mₑ": 0.52, "effective_density_of_conduction_states_at_300_K_per_cm3": 9.3e+18, "conduction_bottom_at": "Γ", "distance_to_the_next_conduction_band_eV": 0.18, "hole_mass_mₑ": 3.1, "hole_masses_by_direction_mₑ": {"along b": 2.4, "along c": 2.5, "along a": 6.8}, "hole_density_of_states_mass_mₑ": 6.9, "effective_density_of_valence_states_at_300_K_per_cm3": 4.5e+20, "valence_top_at": "zone-boundary point k = (1, 0, 0)", "distance_to_the_next_valence_band_eV": 0.08}, "structure": {"cell": {"a": 10.888, "b": 8.404, "c": 6.443}, "sites": [["Rb", "8g", 0.17, 0.3505, 0.25], ["Ag", "4a", 0, 0, 0], ["Sb", "4c", 0, 0.7433, 0.25]], "relaxed_in": "r²SCAN+rVV10", "starting_structure": "a calculated one, made by putting other elements into a structure from the Materials Project or the Crystallography Open Database and relaxing it with the learned potential PET-OMat"}, "ground_state": {"method": "r²SCAN+rVV10", "program": "dft", "energy_above_hull_meV_per_atom": 0, "magnetic_order": "none"}, "run_times": {"this_property": ["r²SCAN+rVV10 single point with band energies (8 atoms, 36 k-points, bands at 39 k-points): 19 s on 4 vCPUs (Intel Xeon).", "r²SCAN+rVV10 single point with band energies, 5 runs (8 atoms, 36 k-points): from 12 s (bands at 250 k-points) to 22 s (bands at 320 k-points) on 16 vCPUs (Intel Xeon), summing to 93 s.", "BoltzTraP2, band interpolation and Boltzmann transport (8 atoms, 6 bands, 739 irreducible k-points): 21 s on 4 vCPUs (AMD EPYC).", "Together these used 27 vCPU-minutes."]}}